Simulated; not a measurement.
{"formula": "Ni4Rh3Cu", "space_group": "I4/mmm", "property": "Bader charges", "method": {"name": "r²SCAN, with Bader's analysis of the density", "program": "our DFT code", "known_error": "In our tests on over 100 crystals, our DFT code's and VASP's mean charges of an element differed by 0.01 e in the median, and by about 0.3 e at most, in perchlorates, where our DFT code's match a calculation with all the electrons."}, "notes": ["Sites are numbered by element in the order of the structure's list, and are given only where an element's atoms differ by 0.05 e or more.", "A Bader charge is not an oxidation state: in a salt it's usually smaller, and in an alloy it also counts how the atoms share the space.", "Our own script averages the atoms' charges, and gives any maximum of the density on a bond between two like atoms of a non-metal or metalloid to those atoms.", "Electrons between the atoms, as in an electride, count as an atom's unless the density has a maximum there.", "The remaining notes are on the crystal's structure and ground state.", "r²SCAN can give a metal moments that are too large, or that the real one lacks, and can choose the wrong order."], "caution": "The crystal's structure or ground state is in some doubt; see the notes after the results.", "values": {"mean_charges_e": {"Ni": 0.15, "Rh": -0.23, "Cu": 0.1}, "charges_of_unlike_sites_e": {"Rh1": -0.34, "Rh2": -0.18}, "mean_basin_volumes_Å3": {"Ni": 10.7, "Rh": 14.5, "Cu": 10.9}}, "structure": {"cell": {"a": 3.664, "c": 14.436}, "sites": [["Ni", "8g", 0, 0.5, 0.1239], ["Rh", "2a", 0, 0, 0], ["Rh", "4e", 0, 0, 0.2524], ["Cu", "2b", 0, 0, 0.5]], "relaxed_in": "r²SCAN", "starting_structure": "a calculated one from the Alexandria database"}, "ground_state": {"method": "r²SCAN", "program": "our DFT code", "energy_above_hull_meV_per_atom": 41, "magnetic_order": "ferromagnetic"}, "notes_on_the_results": {"notes": ["The remaining notes are on the crystal's structure and ground state.", "The ground state leaves out spin–orbit coupling, which is strong on Rh, and can change or remove the moments, and with them the order and any gap."]}, "run_times": {"this_property": ["Our DFT code, r²SCAN single point with Bader charges (8 atoms, 1,125 k-points, spin-polarised): 2.0 min on 4 vCPUs (Intel Xeon)."]}}